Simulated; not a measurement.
{"formula": "SrY5Te6", "space_group": "C2/m", "property": "optical response and colour of a metal", "method": {"name": "r²SCAN+rVV10", "program": "dft", "known_error": "In our tests on 21 metals, its reflectance near 633 nm missed the measured one by 4 percentage points in the median, but by 19 to 28 in copper, TiN and AuAl₂, and in an earlier test by 38 in VN."}, "notes": ["The spectrum is that of independent particles, without local fields or spin–orbit coupling. The free electrons' damping isn't calculated, but taken as 0.1 eV. The transitions between bands are smeared by 0.1 eV, and their lifetimes, which would smooth peaks and dips, are left out.", "A reflectance is a flat surface's at normal incidence, and the colour is that of its mirror reflection in daylight. They and ε are means over polarisations. The film is free-standing and has that mean ε, and the sunlight is AM1.5G. The sphere is far smaller than the wavelength, and a value for a range is a mean over photon energy. The dip is the lowest clear local minimum from 390 to 750 nm, and its place is only rough.", "The lowest plasmon is taken as the first energy at which ε₁ rises through zero with an ε₂ under 2, or under 5 if that zero is sharp. The strongest peak of energy loss can lie far higher. Over 8 eV ε₁ often grazes zero, so the plasmon can be many eV wide, and another zero could have counted. Its energy hasn't been tested against measurement."], "structure": {"cell": {"a": 7.596, "b": 13.184, "c": 7.607, "beta": 109.57}, "sites": [["Sr", "2a", 0, 0, 0], ["Y", "2d", 0, 0.5, 0.5], ["Y", "4g", 0, 0.3334, 0], ["Y", "4h", 0, 0.1577, 0.5], ["Te", "4i", 0.2602, 0, 0.751], ["Te", "8j", 0.2423, 0.328, 0.7416]], "relaxed_in": "r²SCAN+rVV10", "starting_structure": "a calculated one from the Alexandria database"}, "values": {"unscreened_plasma_energy_of_free_electrons_eV": 3.94, "least_unscreened_plasma_energy_over_polarisations_eV": 3.41, "polarisation_of_plasmon_and_onset": "in the direction in which the crystal conducts best", "lowest_plasmon_eV": 15.58, "interband_onset_eV": null, "reflectance_percent": {"450 nm": 12, "550 nm": 13, "633 nm": 30, "650 nm": 35}, "permittivity_at_633_nm": {"ε1": -0.71, "ε2": 2.4}, "dip_in_reflectance": {"wavelength_nm": 500, "reflectance_percent": 9}, "interband_ε2": {"0.5 eV": 54, "0.75 eV": 11, "1 eV": 4.1, "1.25 eV": 2.6, "1.5 eV": 2.2, "2 eV": 2.2, "3 eV": 1.6, "5 eV": 8.5}, "plasmonic_quality_−ε1/ε2_at_633_nm": 0.29, "colour_CIELAB": {"L*": 46, "a*": 23, "b*": 9, "C*": 25}, "sunlight_absorbed_by_an_opaque_piece_percent": 48, "daylight_through_a_10_nm_film_percent": 80, "width_of_hyperbolic_range_eV": 0.0, "absorption_of_a_small_sphere_in_water_um2_per_um3": {"400 to 700 nm": 19, "700 to 1350 nm": 24}, "mean_interband_ε2_from_800_to_2500_nm": 9.3}, "ground_state": {"method": "r²SCAN+rVV10", "program": "dft", "energy_above_hull_meV_per_atom": 47, "magnetic_order": "none"}, "notes_on_the_results": {"notes": ["The free electrons' plasma energy is 3.94 eV (4.4 at 54° from a, 3.9 along b and 3.4 at 34° from c). The plasmon is given for light polarised in the direction in which the crystal conducts best. That polarisation's ε₁ first rises through zero at 2.07 eV, but with an ε₂ of 2.4 that is too damped to count as a plasmon. With such a loss a zero counts only if its width is under a fifth of its energy, and this one's width is 0.94 eV. The lowest zero that is sharp, or has little loss, is the plasmon at 15.58 eV.", "Up to 8 eV, the mean ε₂ of the transitions between bands has a local peak of 8.8 at 5.6 eV. For light polarised in the direction in which the crystal conducts best, the ε₂ of the transitions between bands is already over 1 at 0.3 eV, the lowest energy that is looked at, so no onset is given. A clear window, in which it stays under 1 just above the plasmon, is looked for only where the plasmon lies under 5 eV.", "At 633 nm, depending on the polarisation, the reflectance runs from 28 to 32%, a contrast of 4 points.", "Between 0.5 and 5 eV, a small sphere of it in water absorbs with its most prominent peak at 1.68 eV, where its cross-section for each volume is 71 μm² per μm³ and ε is −3.4 + 2.5i for the polarisation that absorbs most. The sphere's plasmon needs ε₁ near −3.5 and a small ε₂.", "From 6.67 eV to 6.83 eV, ε₁ is negative for one polarisation and positive for another, and that is the widest of several such stretches. But to count as hyperbolic it has to be larger in size than ε₂ in both, and no such range is 0.05 eV wide. Within that stretch it comes nearest at 6.72 eV, where ε is −0.41 + 7.0i along b and 0.04 + 6.8i at 7° from a."]}, "run_times": {"this_property": ["r²SCAN+rVV10 single point with independent-particle optics (12 atoms, 192 k-points, 48-point k-mesh for the optics, 210 bands, k·p interpolation between the k-points): 72 s on 16 vCPUs (AMD EPYC)."]}}